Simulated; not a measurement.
{"formula": "MnP4O12", "space_group": "P2_1", "property": "effective masses", "method": {"name": "r²SCAN+U without spin–orbit coupling or phonons, as the bare bands' conductivity masses, averaged over each edge's carriers at 300 K", "program": "The DFT code and BoltzTraP2 26.3.1"}, "notes": ["A carrier's mass is the harmonic mean over directions.", "The distance to the next band is the least at one k-point, among the states within 0.1 eV of the edge.", "A density-of-states mass is that of one band with both spins which would hold as many carriers.", "The moments are held in their order, which a real crystal may have lost at 300 K. Another order, even of nearly the same energy, can halve or double a heavy mass.", "Values are capped at 50 mₑ. A heavier mass is only rough, and the interpolation's noise can make it far too light.", "These masses can depend strongly on the U, and with the same U two codes differed by a quarter in one of our tests. Real carriers in such a crystal may hop as small polarons, which are left out.", "Coordinates of k are in the reciprocal axes of the conventional cell.", "The remaining notes are on the crystal's structure and ground state.", "In our tests on oxides, the gap in r²SCAN with a U missed measured ones by 0.5 eV on average, and was about as often too wide as too narrow.", "r²SCAN+U can choose the wrong magnetic order, or give one to a crystal that really has none."], "caution": "Some of these results are doubtful; see the notes after them.", "values": {"electron_mass_mₑ": 9.5, "electron_masses_by_direction_mₑ": {"along a": 3.5, "along b": 34, "normal to the ab plane": "over 50"}, "electron_density_of_states_mass_mₑ": 6.8, "effective_density_of_conduction_states_at_300_K_per_cm3": 4.4e+20, "conduction_bottom_at": "zone-boundary point k = (0.5, 0, 0)", "distance_to_the_next_conduction_band_of_its_spin_eV": 0.0, "distance_to_the_conduction_bottom_of_the_other_spin_eV": 0.94, "hole_mass_mₑ": 28, "hole_masses_by_direction_mₑ": {"along b": 14, "at 4° from a": 38, "at 4° from the normal to the ab plane": "over 50"}, "hole_density_of_states_mass_mₑ": 12, "effective_density_of_valence_states_at_300_K_per_cm3": 1e+21, "valence_top_at": "zone-boundary point k = (0.5, 0, −0.5)", "distance_to_the_next_valence_band_of_its_spin_eV": 0.0, "distance_to_the_valence_top_of_the_other_spin_eV": 0.07}, "structure": {"cell": {"a": 5.016, "b": 13.243, "c": 7.255, "beta": 101.57}, "sites": [["Mn", "2a", 0.0089, -0.002, 0.0137], ["P", "2a", 0.2758, 0.5924, 0.3627], ["P", "2a", 0.3847, 0.943, 0.4102], ["P", "2a", 0.4688, 0.3615, 0.9305], ["P", "2a", 0.4815, 0.1342, 0.9489], ["O", "2a", 0.1228, 0.5067, 0.2434], ["O", "2a", 0.1331, 0.9811, 0.2729], ["O", "2a", 0.1364, 0.686, 0.387], ["O", "2a", 0.1969, 0.3762, 0.9837], ["O", "2a", 0.2136, 0.1194, 0.009], ["O", "2a", 0.2831, 0.5766, 0.9345], ["O", "2a", 0.3521, 0.8927, 0.5813], ["O", "2a", 0.3038, 0.9255, 0.9622], ["O", "2a", 0.4421, 0.7492, 0.021], ["O", "2a", 0.4195, 0.541, 0.5538], ["O", "2a", 0.447, 0.3737, 0.7137], ["O", "2a", 0.4586, 0.1131, 0.7353]], "relaxed_in": "r²SCAN+U (U = 1.7 eV on Mn)", "starting_structure": "a calculated one from the Materials Project"}, "ground_state": {"method": "r²SCAN+U", "program": "dft", "energy_above_hull_meV_per_atom": 41, "magnetic_order": "ferromagnetic", "kind_of_order_is_decided_in_this_method": false}, "notes_on_the_results": {"notes": ["Electrons, whose edge lies at the zone-boundary point k = (0.5, 0, 0): 3.54 mₑ along a, 33.9 along b and 370 normal to the ab plane, with a harmonic mean of 9.54. Their density-of-states mass, that of one band with both spins which would hold as many carriers as all their valleys do, is 6.79 mₑ. At the edge's own wavevector, the next band of its spin lies 0.04 eV higher. Among the states within 0.1 eV of the edge, that vertical distance falls to zero. The other spin's edge lies about 0.94 eV higher.", "The valence band comes within 0.02 eV of its top at the zone-boundary point k = (0.5, 0, 0) too.", "Holes, whose edge lies at the zone-boundary point k = (0.5, 0, −0.5): 14.3 mₑ along b, 37.8 at 4° from a and 110 at 4° from the normal to the ab plane, with a harmonic mean of 28.4. Their band comes within 0.02 eV of that edge at the zone-boundary point k = (0.5, 0, 0), where the gap counts as direct. Their density-of-states mass, that of one band with both spins which would hold as many carriers as all their valleys do, is 11.8 mₑ. At the edge's own wavevector, the next band of its spin lies 0.06 eV lower. Among the states within 0.1 eV of the edge, that vertical distance falls to zero. The other spin's edge lies about 0.07 eV lower.", "The gap of these bands, 1.50 eV, is well under HSE06's, 2.69, but HSE06 can overstate the gaps of such compounds, so either may be the nearer.", "A check of the slopes at some points suggests that the interpolation makes the holes about 8% too light.", "The remaining notes are on the crystal's structure and ground state.", "The crystal's relaxation moved far from the starting structure.", "Another structure of this formula, one from the Materials Project in space group Pbcn, lies 9 meV per atom below the crystal.", "The magnetic order is undecided, since the lowest states are too close to rank with confidence."], "on_the_method": {"known_error": "We have no test on magnets or on bands as narrow as its electrons' and holes', whose masses depend strongly on the functional and the U, and whose real carriers often hop as small polarons."}}, "run_times": {"this_property": ["r²SCAN+U single point with band energies, 5 runs (34 atoms, 80 k-points, spin-polarised): from 65 s (bands at 1 k-point) to 16 min (bands at 320 k-points) on 16 vCPUs, summing to 32 min.", "BoltzTraP2, band interpolation and Boltzmann transport (34 atoms, 19 bands, 216 irreducible k-points): 6 s on 4 vCPUs (AMD EPYC).", "Together these used 8.5 vCPU-hours."]}}